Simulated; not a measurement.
{"formula": "CsCo2ScCl8", "space_group": "C2/m", "property": "refractive index and optical absorption", "method": {"name": "r²SCAN+U+rVV10 by independent particles, moved to HSE06's gap, without excitons, local fields, phonons or spin–orbit coupling", "program": "dft", "known_error": "We have no test on magnets, and in our tests on 54 other crystals with direct gaps over 1.2 eV, it missed the refractive index measured below the gap by 3% on average."}, "notes": ["In a magnet one shift for all transitions is crude, and those within an ion's own shell, which colour many such crystals, are missing.", "The onsets share the error of HSE06's gap. In our tests on 44 magnetic insulators of 3d metals, HSE06 missed the measured gap, mostly an edge of absorption, by 0.7 eV on average, and was usually too wide.", "Coordinates of k are in the reciprocal axes of the conventional cell.", "The remaining notes are on the crystal's structure and ground state.", "In our tests on five chlorides and bromides, the gap in r²SCAN with a U was up to 1.5 eV too narrow.", "r²SCAN+U+rVV10 can choose the wrong magnetic order, or give one to a crystal that really has none."], "values": {"refractive_index_at_long_wavelengths": 1.74, "electronic_permittivity": 3.03, "refractive_index_at_589_nm": 1.78, "refractive_index_at_589_nm_by_polarisation": {"along b": 1.76, "at 39° from a": 1.77, "at 28° from c": 1.8}, "birefringence_at_long_wavelengths": 0.034, "birefringence_at_589_nm": 0.038, "abbe_number": 30, "onset_of_direct_absorption_at_1_per_μm_eV": 4.32, "onset_above_band_gap_eV": 0.1, "onset_of_direct_absorption_at_10_per_μm_eV": 4.77, "direct_absorption_at_589_nm_per_μm": 0, "efficiency_of_an_ideal_solar_cell_0.5_μm_thick_by_direct_absorption_percent": 0.0}, "structure": {"cell": {"a": 10.249, "b": 7.008, "c": 9.503, "beta": 101.02}, "sites": [["Cs", "2a", 0, 0, 0], ["Co", "4i", 0.3939, 0, 0.7015], ["Sc", "2c", 0, 0, 0.5], ["Cl", "4i", 0.2394, 0, 0.4914], ["Cl", "4i", 0.3251, 0, 0.9079], ["Cl", "8j", 0.0382, 0.248, 0.6923]], "relaxed_in": "r²SCAN+U+rVV10 (U = 2.3 eV on Co)", "starting_structure": "a calculated one from the Alexandria database"}, "ground_state": {"method": "r²SCAN+U+rVV10", "program": "dft", "energy_above_hull_meV_per_atom": 82, "magnetic_order": "antiferromagnetic"}, "notes_on_the_results": {"notes": ["Every transition is moved up by 1.11 eV, which makes the least direct gap 4.26 eV, as in HSE06. The band gap in HSE06 is 4.22 eV, and without phonons nothing is absorbed between the two.", "The transition across r²SCAN+U+rVV10's least direct gap, at the zone-boundary point k = (1, 0, 0), is weak: its Kane energy 2|p|²/m is 0.02 eV, as a mean over polarisations. No transition at that point up to 3.0 eV higher has a mean Kane energy of 1 eV.", "Some polarisation reaches 1 per μm at 4.28 eV, and at 4.39 eV all of them do, a spread of 0.11 eV. The first polarisation lies along a and the last along b, 90° apart.", "Up to 11 eV, the mean ε₂, smoothed by 0.1 eV, has peaks of 2.0 at 6.3 eV and 2.4 at 8.2 eV."]}, "run_times": {"this_property": ["HSE06 single point with band energies (12 atoms, 18 k-points, bands at 6 k-points, spin-polarised): 63 s on 16 vCPUs (Intel Xeon).", "r²SCAN+U+rVV10 single point with independent-particle optics (12 atoms, 120 k-points, 60-point k-mesh for the optics, 130 bands, k·p interpolation between the k-points, spin-polarised): 88 s on 16 vCPUs (Intel Xeon).", "r²SCAN+U+rVV10 single point with independent-particle optics (12 atoms, 120 k-points, 1 k-point for the optics, 41 empty bands, spin-polarised): 97 s on 16 vCPUs (Intel Xeon).", "Together these used 66 vCPU-minutes."]}}